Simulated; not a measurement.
{"material": "amorphous Ga₀.₉Ti₀.₁O₁.₁₃N₀.₂₈ on GaAs", "family": "amorphous insulators on silicon, germanium and other cubic channels", "design": {"channel": "GaAs", "host": "Ga", "guest": "Ti", "share": 0.1, "nitrogen": 0.2}, "what": "one cell of amorphous Ga₀.₉Ti₀.₁O₁.₁₃N₀.₂₈", "formula": "Ga46Ti5N14O58", "method": "Quenched from the melt with the learned potential PET-MAD, which also gave the vibrations, and relaxed with its cell in r²SCAN (our DFT code). The gap with vibrations is from one snapshot, so its difference from the gap at rest is noisy. A gap is at Γ. It passes over one filled level for every 20 anions, and up to as many empty ones that are spread over fewer than ten atoms. The optical permittivity is from r²SCAN in VASP.", "check_against_measurements": {"summary": "This method failed its check, against internal photoemission from one group on 12 channels and photoemission from seven groups on silicon. Between channels, a change in the insulator's conduction edge over the channel's valence edge was 0.68 eV off (root mean square), where 0.5 was allowed and predicting no change gives 0.70. A change of insulator was 0.69 eV off for electrons, against 0.64, and 0.87 for holes, against 0.92. Without silica, both were about twice as far off as predicting no change. Against internal photoemission, the conduction edges of insulators other than silica lay 0.5 eV too low on silicon, on average, and 0.5 eV too high on germanium. Barriers for holes were 0.7 eV too high on average, and Al₂O₃'s and HfO₂'s on silicon 0.9 to 2.3 eV too high. Nine of the alloy channels weren't compared, SiGe among them. The channel's gap, which the barrier for electrons subtracts, is unchecked, as are the density, the permittivity and the bonds.", "properties": {}}, "caveats": ["By our own rule, a cell is partly crystallised if its cations' strongest Bragg peak is over half a perfect crystal's. Glassy ones have 0.15 to 0.4 of it, and some lie between.", "The hybrid's gaps of these glasses can miss those of real films by about 2 eV either way. Silica's is 9.9 eV against a measured 8.9 (Afanas'ev and Stesmans, 2000)."], "quench_ps": 14.7, "partly_crystallised": false, "density_g_cm3": 4.887, "optical_permittivity_zz": 3.909, "gap_ev": {"r2scan": 2.426, "hse06": 3.383, "dielectric_dependent_pbe0": 4.163, "dielectric_dependent_pbe0_with_vibrations": 3.932}, "cations": {"Ga": {"anions_around": 4.196, "median_bond_angstrom": 1.887}, "Ti": {"anions_around": 5.2, "median_bond_angstrom": 1.972}}, "largest_force_left_ev_angstrom": 0.043, "structure_from_learned_potential": {"lattice_angstrom": [[11.64, 0.0, 0.0], [0.0, 11.64, 0.0], [0.0, 0.0, 11.64]], "sites_fractional": [["Ga", 0.1617, 0.0944, 0.0499], ["Ga", 0.611, 0.9503, 0.1823], ["O", 0.5524, 0.3718, 0.7858], ["Ga", 0.8683, 0.224, 0.4473], ["N", 0.2155, 0.4631, 0.2866], ["O", 0.7666, 0.0067, 0.1441], ["O", 0.5877, 0.031, 0.7945], ["Ga", 0.915, 0.8268, 0.9189], ["Ga", 0.7161, 0.735, 0.8006], ["O", 0.7997, 0.5095, 0.1359], ["Ga", 0.3274, 0.7409, 0.4147], ["O", 0.5767, 0.8117, 0.2535], ["Ga", 0.6631, 0.9881, 0.9306], ["N", 0.1994, 0.1662, 0.9098], ["N", 0.3952, 0.1573, 0.7044], ["N", 0.9703, 0.6119, 0.5495], ["Ga", 0.7189, 0.296, 0.5957], ["Ga", 0.486, 0.9283, 0.7362], ["N", 0.5444, 0.7775, 0.7641], ["Ga", 0.9032, 0.9645, 0.4762], ["O", 0.8055, 0.0652, 0.9137], ["O", 0.6022, 0.4276, 0.0018], ["O", 0.6084, 0.2254, 0.178], ["O", 0.2624, 0.063, 0.47], ["Ti", 0.3703, 0.4826, 0.2673], ["Ga", 0.6775, 0.4619, 0.8405], ["O", 0.9778, 0.5404, 0.0105], ["O", 0.7852, 0.7331, 0.1439], ["Ga", 0.9312, 0.6781, 0.4077], ["O", 0.3705, 0.1049, 0.2249], ["O", 0.7579, 0.855, 0.8991], ["Ga", 0.9154, 0.9372, 0.1543], ["Ga", 0.1389, 0.3334, 0.2345], ["Ti", 0.9192, 0.653, 0.1268], ["O", 0.859, 0.2032, 0.2891], ["Ga", 0.1261, 0.6527, 0.5696], ["O", 0.7407, 0.9277, 0.4697], ["O", 0.0181, 0.0693, 0.1234], ["Ga", 0.3192, 0.9642, 0.2247], ["Ga", 0.4709, 0.7148, 0.6303], ["O", 0.4072, 0.6175, 0.3445], ["O", 0.4266, 0.7542, 0.0305], ["O", 0.9217, 0.9554, 0.647], ["Ga", 0.2795, 0.0773, 0.8042], ["O", 0.6267, 0.1979, 0.9309], ["Ga", 0.1428, 0.6075, 0.2758], ["O", 0.1769, 0.6903, 0.4143], ["Ga", 0.4312, 0.4231, 0.8733], ["O", 0.253, 0.6075, 0.6371], ["O", 0.369, 0.7976, 0.5504], ["N", 0.985, 0.6345, 0.2655], ["O", 0.9551, 0.8176, 0.4806], ["Ti", 0.8004, 0.208, 0.8799], ["Ga", 0.6195, 0.5314, 0.5841], ["O", 0.9781, 0.1081, 0.4752], ["Ga", 0.0023, 0.2957, 0.6828], ["O", 0.3915, 0.5753, 0.8927], ["O", 0.9462, 0.185, 0.7871], ["O", 0.5868, 0.6018, 0.1913], ["Ga", 0.9984, 0.1171, 0.2765], ["Ga", 0.4933, 0.1744, 0.2873], ["Ga", 0.2851, 0.2737, 0.6688], ["O", 0.7838, 0.7607, 0.6562], ["Ga", 0.6891, 0.7012, 0.2631], ["O", 0.7446, 0.5148, 0.6886], ["Ga", 0.6273, 0.0429, 0.4699], ["Ga", 0.3417, 0.4892, 0.648], ["O", 0.1634, 0.0077, 0.7145], ["O", 0.1995, 0.2414, 0.1225], ["O", 0.7306, 0.1609, 0.5018], ["O", 0.9433, 0.9694, 0.3078], ["N", 0.6251, 0.3934, 0.5101], ["O", 0.7106, 0.2281, 0.737], ["O", 0.8208, 0.2538, 0.047], ["N", 0.8813, 0.333, 0.567], ["O", 0.377, 0.5565, 0.1264], ["N", 0.3439, 0.9256, 0.8308], ["O", 0.3505, 0.8213, 0.2761], ["O", 0.0984, 0.7713, 0.6799], ["O", 0.4076, 0.3131, 0.9876], ["Ti", 0.2691, 0.5999, 0.0067], ["Ga", 0.4859, 0.3357, 0.4668], ["O", 0.9944, 0.4527, 0.7384], ["Ga", 0.6646, 0.56, 0.0607], ["Ga", 0.9436, 0.7896, 0.6432], ["Ga", 0.9353, 0.5363, 0.858], ["O", 0.7703, 0.686, 0.3949], ["O", 0.8972, 0.6886, 0.8313], ["Ga", 0.8936, 0.4906, 0.6117], ["Ga", 0.7596, 0.1673, 0.1686], ["O", 0.1941, 0.7377, 0.9211], ["O", 0.3073, 0.3929, 0.7734], ["O", 0.5933, 0.6823, 0.5275], ["O", 0.8252, 0.4132, 0.8956], ["O", 0.5152, 0.9799, 0.5746], ["O", 0.2118, 0.4611, 0.9869], ["O", 0.491, 0.1742, 0.4552], ["O", 0.1901, 0.6793, 0.1364], ["O", 0.3532, 0.3678, 0.5461], ["Ga", 0.3928, 0.0815, 0.5514], ["Ga", 0.5542, 0.193, 0.7827], ["O", 0.0312, 0.9187, 0.8628], ["N", 0.9796, 0.8125, 0.0709], ["Ga", 0.4544, 0.7078, 0.1911], ["N", 0.6539, 0.6178, 0.9048], ["Ga", 0.7158, 0.7793, 0.5153], ["O", 0.5941, 0.0452, 0.3115], ["Ga", 0.2451, 0.3024, 0.9824], ["Ga", 0.181, 0.8522, 0.793], ["Ga", 0.1451, 0.8139, 0.0563], ["Ga", 0.5027, 0.6892, 0.8975], ["N", 0.2439, 0.9468, 0.0801], ["N", 0.1385, 0.2522, 0.6165], ["O", 0.1072, 0.2141, 0.3375], ["O", 0.4463, 0.3437, 0.3079], ["O", 0.9968, 0.3657, 0.169], ["Ga", 0.0095, 0.0362, 0.7513], ["N", 0.5432, 0.9707, 0.0386], ["Ga", 0.5564, 0.2833, 0.041], ["O", 0.4819, 0.5583, 0.6655], ["Ga", 0.1396, 0.1578, 0.4898], ["Ga", 0.3965, 0.9151, 0.9892], ["Ti", 0.8923, 0.4032, 0.0694]]}, "structure_after_r2scan": {"lattice_angstrom": [[11.469, -0.034, -0.113], [-0.034, 11.72, -0.038], [-0.113, -0.038, 11.554]], "sites_fractional": [["Ga", 0.1499, 0.09, 0.0422], ["Ga", 0.6119, 0.9545, 0.1874], ["O", 0.5505, 0.3714, 0.7869], ["Ga", 0.8728, 0.2159, 0.4484], ["N", 0.2164, 0.4593, 0.2868], ["O", 0.7656, 0.0071, 0.148], ["O", 0.5854, 0.0295, 0.7986], ["Ga", 0.9225, 0.824, 0.9163], ["Ga", 0.7024, 0.7402, 0.7962], ["O", 0.7937, 0.5255, 0.134], ["Ga", 0.3293, 0.7567, 0.4079], ["O", 0.5826, 0.8186, 0.2643], ["Ga", 0.6638, 0.9829, 0.9331], ["N", 0.1899, 0.1629, 0.904], ["N", 0.3946, 0.1582, 0.7036], ["N", 0.9843, 0.6048, 0.5536], ["Ga", 0.7192, 0.2956, 0.5924], ["Ga", 0.4825, 0.9284, 0.7332], ["N", 0.5347, 0.7778, 0.7631], ["Ga", 0.9063, 0.955, 0.4846], ["O", 0.8041, 0.0652, 0.9187], ["O", 0.581, 0.4287, 0.0064], ["O", 0.6138, 0.2262, 0.1805], ["O", 0.2629, 0.0587, 0.4627], ["Ti", 0.3716, 0.4852, 0.2582], ["Ga", 0.6777, 0.4673, 0.8253], ["O", 0.9756, 0.5474, 0.0134], ["O", 0.8015, 0.7626, 0.1676], ["Ga", 0.9341, 0.6707, 0.4128], ["O", 0.3694, 0.1221, 0.217], ["O", 0.7611, 0.8507, 0.8989], ["Ga", 0.905, 0.916, 0.163], ["Ga", 0.1329, 0.3302, 0.2382], ["Ti", 0.9211, 0.658, 0.1312], ["O", 0.864, 0.1953, 0.2894], ["Ga", 0.1419, 0.6567, 0.5707], ["O", 0.7407, 0.922, 0.4677], ["O", 0.0118, 0.0568, 0.1207], ["Ga", 0.3148, 0.9831, 0.2249], ["Ga", 0.4566, 0.7082, 0.6281], ["O", 0.4001, 0.6347, 0.3212], ["O", 0.4245, 0.7537, 0.0341], ["O", 0.9174, 0.9423, 0.656], ["Ga", 0.2758, 0.0789, 0.7993], ["O", 0.6264, 0.202, 0.9316], ["Ga", 0.1482, 0.6047, 0.2769], ["O", 0.1819, 0.6928, 0.4139], ["Ga", 0.438, 0.4215, 0.8895], ["O", 0.2843, 0.6195, 0.6289], ["O", 0.3733, 0.8114, 0.5458], ["N", 0.9884, 0.6318, 0.2687], ["O", 0.9522, 0.808, 0.4886], ["Ti", 0.7986, 0.206, 0.8805], ["Ga", 0.6252, 0.536, 0.5753], ["O", 0.978, 0.0992, 0.4872], ["Ga", 0.0044, 0.2893, 0.6855], ["O", 0.3858, 0.5729, 0.8885], ["O", 0.9433, 0.1808, 0.7873], ["O", 0.5853, 0.6173, 0.1818], ["Ga", 0.0001, 0.1049, 0.2722], ["Ga", 0.4958, 0.1814, 0.2894], ["Ga", 0.2877, 0.2781, 0.6687], ["O", 0.777, 0.7518, 0.6555], ["Ga", 0.6931, 0.7049, 0.2645], ["O", 0.7524, 0.5135, 0.6824], ["Ga", 0.6307, 0.0385, 0.4711], ["Ga", 0.3547, 0.4901, 0.664], ["O", 0.1604, 0.0079, 0.7054], ["O", 0.1777, 0.2416, 0.1163], ["O", 0.73, 0.1599, 0.4998], ["O", 0.9484, 0.9599, 0.3135], ["N", 0.6281, 0.3959, 0.5054], ["O", 0.7086, 0.2269, 0.7346], ["O", 0.8231, 0.2597, 0.0462], ["N", 0.8841, 0.3281, 0.5664], ["O", 0.3728, 0.5279, 0.1099], ["N", 0.3414, 0.9281, 0.8302], ["O", 0.3528, 0.8433, 0.2763], ["O", 0.1076, 0.7692, 0.6798], ["O", 0.4003, 0.3001, 0.9864], ["Ti", 0.2623, 0.5907, 0.003], ["Ga", 0.483, 0.342, 0.4668], ["O", 0.9992, 0.4453, 0.7438], ["Ga", 0.6542, 0.5589, 0.054], ["Ga", 0.9441, 0.7746, 0.653], ["Ga", 0.9394, 0.5379, 0.8566], ["O", 0.7691, 0.6731, 0.4004], ["O", 0.9168, 0.6912, 0.8201], ["Ga", 0.9038, 0.4837, 0.6102], ["Ga", 0.7652, 0.1672, 0.1642], ["O", 0.1966, 0.7346, 0.9214], ["O", 0.3092, 0.3922, 0.7791], ["O", 0.5823, 0.6824, 0.5208], ["O", 0.8211, 0.4222, 0.8966], ["O", 0.5179, 0.986, 0.5752], ["O", 0.1969, 0.4558, 0.9764], ["O", 0.4858, 0.1831, 0.4558], ["O", 0.1989, 0.6754, 0.1386], ["O", 0.3541, 0.3761, 0.5512], ["Ga", 0.3939, 0.0851, 0.5486], ["Ga", 0.5522, 0.1918, 0.7821], ["O", 0.0393, 0.9205, 0.8667], ["N", 0.9859, 0.8069, 0.0692], ["Ga", 0.4575, 0.7279, 0.1949], ["N", 0.6501, 0.6171, 0.8993], ["Ga", 0.7106, 0.7756, 0.5127], ["O", 0.587, 0.0472, 0.3154], ["Ga", 0.2352, 0.2991, 0.9786], ["Ga", 0.1846, 0.8539, 0.7944], ["Ga", 0.1522, 0.8104, 0.0584], ["Ga", 0.4947, 0.6891, 0.8965], ["N", 0.2432, 0.9496, 0.0784], ["N", 0.1402, 0.2503, 0.6152], ["O", 0.1035, 0.2081, 0.3392], ["O", 0.4506, 0.3518, 0.305], ["O", 0.9871, 0.3794, 0.1801], ["Ga", 0.0085, 0.0334, 0.7519], ["N", 0.5434, 0.9684, 0.041], ["Ga", 0.5515, 0.2793, 0.0445], ["O", 0.4981, 0.558, 0.6733], ["Ga", 0.1388, 0.1498, 0.4926], ["Ga", 0.3935, 0.9167, 0.9906], ["Ti", 0.8871, 0.4129, 0.0722]]}, "run_times": ["r²SCAN and HSE06 on the channel's crystal in our DFT code (8 atoms): 46 s on 16 vCPUs (Intel Xeon).", "melt, quench and vibrations of the glass with PET-MAD, 6 runs (123 atoms): 1,016 to 3,246 s each on 4 vCPUs (AMD EPYC, Intel Xeon).", "r²SCAN relaxation of the glass in our DFT code, 6 runs (123 atoms): 162 to 761 s each on 16 vCPUs (AMD EPYC, Intel Xeon).", "levels of the glass in our DFT code, once with HSE06 and twice with dielectric-dependent PBE0, 6 runs (123 atoms): 412 to 1,396 s each on 16 vCPUs (AMD EPYC, Intel Xeon).", "melt and quench of the insulator on the channel with PET-MAD, 10 runs (258 atoms): 1,329 to 2,389 s each on 16 vCPUs (AMD EPYC).", "r²SCAN relaxation of the stack in our DFT code, 10 runs (258 atoms): 232 to 903 s each on 16 vCPUs (AMD EPYC, Intel Xeon)."]}